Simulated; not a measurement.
{"formula": "Sr2RuIrO6", "space_group": "R-3", "property": "refractive index and optical absorption", "method": {"name": "r²SCAN by independent particles, moved to HSE06's gap, without excitons, local fields, phonons or spin–orbit coupling", "program": "dft", "known_error": "In our test on PbTe, whose gap spin–orbit coupling nearly closes, this method falsely made it a solar cell of 28% efficiency."}, "notes": ["Spin–orbit coupling, which is left out, may change the gap and this spectrum.", "The onsets share the error of HSE06's gap. In our one test on a magnet of a 4d or 5d metal HSE06's gap was about 2 eV wider than the measured one, and in 44 magnetic insulators of 3d metals it missed by 0.7 eV on average.", "Coordinates of k are in the reciprocal axes of the conventional cell.", "The remaining notes are on the crystal's structure and ground state.", "The magnetic orders were compared without spin–orbit coupling, which is strong on Ru and Ir, and can change which is lowest.", "r²SCAN can choose the wrong magnetic order, or give one to a crystal that really has none."], "caution": "Some of these results are doubtful; see the notes after them.", "structure": {"cell": {"a": 5.638, "c": 13.304}, "sites": [["Sr", "6c", 0, 0, 0.2506], ["Ru", "3a", 0, 0, 0], ["Ir", "3b", 0, 0, 0.5], ["O", "18f", 0.0054, 0.4385, 0.7496]], "relaxed_in": "r²SCAN", "starting_structure": "a calculated one from the Alexandria database"}, "values": {"refractive_index_at_long_wavelengths": 4.59, "electronic_permittivity": 21.0, "refractive_index_at_589_nm": 2.8, "refractive_index_at_589_nm_by_polarisation": {"across c": 2.79, "along c": 2.83}, "birefringence_at_long_wavelengths": 0.182, "birefringence_at_589_nm": 0.041, "abbe_number": null, "onset_of_direct_absorption_at_1_per_μm_eV": 0.85, "onset_above_band_gap_eV": 0.17, "onset_of_direct_absorption_at_10_per_μm_eV": 0.9, "direct_absorption_at_589_nm_per_μm": 27, "efficiency_of_an_ideal_solar_cell_0.5_μm_thick_by_direct_absorption_percent": 19.2}, "ground_state": {"method": "r²SCAN", "program": "dft", "energy_above_hull_meV_per_atom": 26, "magnetic_order": "ferromagnetic"}, "notes_on_the_results": {"notes": ["Spin–orbit coupling takes much of r²SCAN's gap, so this spectrum, which lacks it, may be far from the real one.", "Every transition is moved up by 0.57 eV, which makes the least direct gap 0.85 eV, as in HSE06. The band gap in HSE06 is 0.68 eV, and without phonons nothing is absorbed between the two.", "The transition across r²SCAN's least direct gap, at the zone-boundary point k = (0.5, 0, 0.5), is weak: its Kane energy 2|p|²/m is 0.46 eV, as a mean over polarisations (0.49 across c and 0.39 along c). No transition at that point up to 3.0 eV higher has a mean Kane energy of 1 eV. But absorption is strong just above that gap, so the transition across the least direct gap doesn't describe the edge.", "Up to 8 eV, the mean ε₂, smoothed, has peaks of 50 at 1.1 eV, 8.0 at 2.2 eV, 6.8 at 3.5 eV and 4.5 at 6.4 eV.", "Light of 589 nm lies above the direct gap, so the index there is the real part of a complex one, which we haven't tested and which can change fast with the wavelength. The mean index rises by 0.4448 from 656 to 486 nm, for an Abbe number of 4.1, which doesn't count, since the crystal absorbs at or near those wavelengths.", "Sunlight (AM1.5G) offers 61.1 mA/cm² above the band gap of 0.68 eV, of which a film 500 nm thick on a mirror, with no reflection at its front, absorbs 52.3 by direct transitions. With only the radiative loss of a perfect absorber with that gap, a film's efficiency would be 19.2%. That is as uncertain as the absorption near the edge.", "The shift exceeds the gap that it corrects, so the strength of the absorption near the edge is uncertain. Where that absorption is strong, the index is uncertain too, even at long wavelengths. In a magnet one shift for all transitions is crude, and those within an ion's own shell, which colour many such crystals, are missing. If p, d or f levels of Ir form a band edge, spin–orbit coupling mixes them, which can brighten a weak or forbidden transition, though not one that parity forbids.", "HSE06 can hold up moments and open a false gap in a compound of a 4d or 5d metal that is really a metal, as many ruthenates and molybdates are.", "The remaining notes are on the crystal's structure and ground state.", "Without a U, the gap in r²SCAN of a compound with moments on an open d shell can be several times too narrow."]}, "run_times": {"this_property": ["HSE06 single point with band energies, 2 runs (10 atoms, 4×4×4 k-mesh, spin-polarised): 32 s (bands at 4 k-points) and 34 s (bands at 7 k-points) on 16 vCPUs (AMD EPYC).", "PBEsol+U single point (10 atoms, 3×3×3 k-mesh, spin-polarised): 6 s on 4 vCPUs (AMD EPYC).", "HSE06 single point (10 atoms, 4×4×4 k-mesh, spin-polarised): 35 s on 16 vCPUs (AMD EPYC).", "r²SCAN single point with independent-particle optics, 2 runs (10 atoms, 8×8×8 k-mesh, spin-polarised): 28 s (1 k-point for the optics, 33 empty bands) and 2.6 min (49 empty bands) on 16 vCPUs (AMD EPYC).", "Together these used 77 vCPU-minutes."]}}